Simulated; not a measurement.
{"formula": "AlMo4Se8", "space_group": "F-43m", "property": "electric field gradients and quadrupole couplings", "method": {"name": "r²SCAN", "program": "dft", "known_error": "In our tests on 74 crystals, none a known magnet or with a U, 83 quadrupole couplings lay typically 10% from the measured ones, but small ones can be far off, and in four salts with nearly degenerate d orbitals Fe's Mössbauer splittings were mostly 1.6 to 3 times too large."}, "notes": ["The gradients are for atoms at rest. Vzz is the tensor's principal value of largest size. A coupling is the size of eQVzz/h, for the isotope's tabulated quadrupole moment Q (Stone, IAEA, INDC(NDS)-0833, 2021). A site's number counts its element's sites in the structure's order.", "The remaining notes are on the crystal's structure and ground state.", "r²SCAN can choose the wrong magnetic order, or give one to a crystal that really has none."], "caution": "The crystal's structure or ground state is in some doubt; see the notes after the results.", "values": {"sites": {"Al": {"Vzz_1e21_V_per_m2": 0.17, "asymmetry": 0.34, "isotope": "27Al", "quadrupole_coupling_size_MHz": 0.602, "highest_NQR_line_MHz": 0.177}, "Mo": {"Vzz_1e21_V_per_m2": -2.42, "asymmetry": 0.67, "Vzz_axis": "along ⟨110⟩", "isotope": "95Mo", "quadrupole_coupling_size_MHz": 1.29, "highest_NQR_line_MHz": 0.361}, "Se1": {"Vzz_1e21_V_per_m2": 5.29, "asymmetry": 0.09}, "Se2": {"Vzz_1e21_V_per_m2": -8.37, "asymmetry": 0.31}}}, "structure": {"cell": {"a": 10.252}, "sites": [["Al", "4a", 0, 0, 0], ["Mo", "16e", 0.4007, 0.4007, 0.4007], ["Se", "16e", 0.1353, 0.1353, 0.1353], ["Se", "16e", 0.6351, 0.6351, 0.6351]], "relaxed_in": "r²SCAN", "starting_structure": "a calculated one, made by putting other elements into a structure from the Materials Project or the Crystallography Open Database and relaxing it with the learned potential PET-OMat"}, "ground_state": {"method": "r²SCAN", "program": "dft", "energy_above_hull_meV_per_atom": 8, "magnetic_order": "ferromagnetic", "kind_of_order_is_decided_in_this_method": false}, "notes_on_the_results": {"notes": ["By Löwdin's projections, Mo's d orbitals hold 5.19 electrons, and dxy + dx²−y² − (dxz + dyz)/2 − dz² is −0.09, with z along the axis of Vzz. These counts move charge from anions to cations, so they compare only between sites with like neighbours, and to about 0.03 electron. A positive imbalance makes Vzz more positive, but uneven p orbitals, which aren't counted, often outweigh it.", "The gradients are those of the magnetic state, whose order, uneven filling of the orbitals or slight distortion can give a site a gradient or an asymmetry that the structure's symmetry forbids. Where it makes a site's atoms differ, the largest is given. Vzz runs from −8.37 to −7.68 at Se2. An NQR line leaves out the hyperfine field of that order, which would split it.", "The remaining notes are on the crystal's structure and ground state.", "The magnetic order is undecided, since the lowest states are too close to rank with confidence.", "A distortion to a lower symmetry strains the crystal by up to 0.9% and shifts atoms by up to 0.05 Å, which is averaged out in the structure that is given.", "In r²SCAN, a gap as narrow as this crystal's is often half the real one, or less."]}, "run_times": {"this_property": ["r²SCAN single point with electric field gradients (13 atoms, 144 k-points, spin-polarised): 24 s on 16 vCPUs (AMD EPYC).", "r²SCAN single point (13 atoms, 144 k-points, spin-polarised): 40 s on 16 vCPUs (AMD EPYC).", "Together these used 17 vCPU-minutes."]}}